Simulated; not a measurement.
{"formula": "VRhPt14", "space_group": "P4/mmm", "property": "plasma frequency and Fermi velocity", "method": {"name": "r²SCAN", "program": "The DFT code and BoltzTraP2 26.3.1", "known_error": "In our tests on 28 metals, its plasma frequencies missed the measured ones by 13% in the median and were mostly too high, most of all in the magnets Fe and FeSn, at 1.7 and 2.6 times the measured."}, "notes": ["BoltzTraP2 interpolated the bands from 3888 irreducible k-points. The sums over the Fermi surface are at 300 K, without spin–orbit coupling. The plasma frequency is Drude's, unscreened. All electrons are taken to have one mean free path λ, which isn't calculated. Correlations that make electrons heavier are left out.", "These are the figures of the magnetic order that is given, and can change much with that order.", "The remaining notes are on the crystal's structure and ground state.", "r²SCAN can give a metal moments that are too large, or that the real one lacks, and can choose the wrong order."], "structure": {"cell": {"a": 5.533, "c": 7.876}, "sites": [["V", "1a", 0, 0, 0], ["Rh", "1c", 0.5, 0.5, 0], ["Pt", "1b", 0, 0, 0.5], ["Pt", "1d", 0.5, 0.5, 0.5], ["Pt", "2e", 0, 0.5, 0.5], ["Pt", "2f", 0, 0.5, 0], ["Pt", "8r", 0.2481, 0.2481, 0.2429]], "relaxed_in": "r²SCAN", "starting_structure": "a calculated one from the Alexandria database"}, "values": {"plasma_frequency_eV": 5.39, "rms_fermi_velocity_1e5_m_per_s": 3.54, "resistivity_times_mean_free_path_1e-16_ohm_m2": 6.74, "lowest_plasma_frequency_eV": 4.73, "highest_plasma_frequency_eV": 5.69, "resistivity_times_mean_free_path_along_best_axis_1e-16_ohm_m2": 6.16, "resistivity_times_mean_free_path_along_worst_axis_1e-16_ohm_m2": 8.28, "spin_polarisation_of_current_percent": 3}, "ground_state": {"method": "r²SCAN", "program": "dft", "energy_above_hull_meV_per_atom": 16, "magnetic_order": "ferrimagnetic"}, "notes_on_the_results": {"notes": ["The plasma frequency is 5.69 eV in the ab plane and 4.73 along c, with a root mean square of 5.39.", "The resistivity times λ is 6.16 × 10⁻¹⁶ Ω m² in the ab plane and 8.28 along c, with a harmonic mean of 6.74.", "The mean plasma frequency is 3.87 eV for the majority spin and 3.75 eV for the minority spin, which add in squares. In these sums the two spins have 0.60 and 0.74 states per eV and atom, with root-mean-square velocities of 3.80 and 3.30 × 10⁵ m/s. With one relaxation time, the current's spin polarisation is 3%, in favour of the majority spin."]}, "run_times": {"this_property": ["r²SCAN single point with band energies, 34 runs (16 atoms, 864 k-points, spin-polarised): from 45 s to 4.2 min (both of those: bands at 160 k-points) on 16 vCPUs, summing to 69 min.", "BoltzTraP2, band interpolation and Boltzmann transport, 5 runs (16 atoms, 40 bands): from 6 s (40 irreducible k-points) to 38 s (1,443 irreducible k-points) on 4 vCPUs, summing to 82 s.", "BoltzTraP2, band interpolation and Boltzmann transport (16 atoms, 40 bands, 3,888 irreducible k-points): 95 s on 32 vCPUs (AMD EPYC).", "Together these used 19 vCPU-hours."]}}